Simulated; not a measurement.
{"formula": "In2TeSe4", "space_group": "I4/m", "property": "point defect", "of": {"defect": "Te vacancy"}, "method": {"name": "HSE06 supercell at one k-point, with the atoms held where r²SCAN+rVV10 left them after a search in PBEsol, and corrected for its size", "program": "VASP 6.6.1, with our DFT code for the band gap and the permittivities, and pydefect 0.10.1 for the correction", "known_error": "This sort of defect wasn't checked systematically, but donors' levels deeper than 0.1 eV were 0.3 eV from measured ones on average, and anion vacancies' 0.5 eV."}, "notes": ["Charges from +2 to −6 were calculated, in a supercell of 56 atoms whose images lie 12.8 Å apart. There, at one mean-value k-point, away from Γ, VASP relaxed 42 defect structures with PBEsol, and then, with r²SCAN+rVV10, the best at each charge that the defect held. A relaxation stops, often at its first step in the second functional, once it is predicted to gain under 4 meV more in the first or 8 meV in the second, and that gain is counted. One that runs out of steps may have up to 50 meV left. The size correction (after Kumagai and Oba) uses a static permittivity of 10 to 23 by axis.", "VASP then ran HSE06 on four of the defect's structures and on the perfect cell, with the atoms held. Those are the states that were stable in r²SCAN or might become so, and the hybrid hasn't tested any other charge. The valence-band top is the perfect cell's highest level, moved by r²SCAN's step from its k-point to the true top, and the gap of 2.1 eV is HSE06's by our DFT code. These values leave out spin–orbit coupling, which hardly changes the ground state's gap.", "At a charge of −4 or above, the vacancy's holes can bond the anions around it in many ways. So further starting structures brought those anions together, or moved one towards the empty site. The most promising new structures, if any, were also relaxed in r²SCAN+rVV10, and count where it finds them clearly lower. A still lower one isn't ruled out.", "The remaining notes are on the crystal's structure and ground state.", "The gap in r²SCAN+rVV10 is typically 20 to 30% too narrow, by our tests."], "caution": "Some of these results are doubtful; see the notes after them.", "values": {"host_band_gap_eV": 2.05, "stable_charges": null, "transition_levels": [{"charges": "+2/0", "above_valence_band_eV": null, "below_conduction_band_eV": null}, {"charges": "0/-2", "above_valence_band_eV": null, "below_conduction_band_eV": null}]}, "structure": {"cell": {"a": 7.566, "c": 6.965}, "sites": [["In", "4d", 0, 0.5, 0.25], ["Te", "2a", 0, 0, 0], ["Se", "8h", 0.1891, 0.3236, 0]], "relaxed_in": "r²SCAN+rVV10", "starting_structure": "a calculated one from the Alexandria database"}, "ground_state": {"method": "r²SCAN+rVV10", "program": "our DFT code", "energy_above_hull_meV_per_atom": 0, "magnetic_order": "none"}, "notes_on_the_results": {"notes": ["As the Fermi level rises through the gap, the defect's charge seems to go from +2 to 0, then −2. (+2/0) isn't settled, and came out 0.46 eV above the valence-band top and 1.59 eV below the conduction-band bottom. It takes more than one electron at once (negative U), and there the charge +1 lies 1.40 eV higher. (0/−2) isn't settled: at a charge of −1, the search for a trapped hole found only one that has at most a quarter of its orbital on any one atom, and whose depth this method can't give. Such a carrier can still be a small polaron that one atom shares with its neighbours. By r²SCAN or r²SCAN+rVV10, with the self-interaction taken out, most that we examined had over two thirds of their orbital on seven atoms. Whatever that state's energy, the charges 0 and −2 cross 0.87 eV above the valence-band top and 1.18 eV below the conduction-band bottom. The charge of 0 may not be stable at all, since the state at a charge of −1 may lie lower.", "Counting from the valence-band top, the study from r²SCAN+rVV10's energies, in the same gap, has (+2/0) at 0.37 eV; (0/−2) unsettled at 0.78 eV. Not all of that study's levels are settled.", "At a charge of −2, its 4 nearest Se (at first 2.84 Å away) move about 0.05 Å outwards. At a charge of 0, one Se atom nearby moves 1.9 Å towards the site, and then has 1 Se at 2.47 Å and 2 In at 2.76 Å. At a charge of +2, one Se atom nearby moves 3.2 Å, into the empty site, and then has 3 Se at 2.39 to 2.80 Å.", "At a charge of +2 it has in effect become Se on Te's site beside a vacancy of Se. No barrier to that change was calculated, so a plain vacancy may persist, with other levels. Only the nearest neighbours are listed, so longer bonds may be left out."]}, "run_times": {"this_property": ["Our DFT code, r²SCAN single point, 2 runs (7 atoms): 5 s (45 k-points) and 33 s (192 k-points) on 4 vCPUs (Intel Xeon Platinum 8488C).", "Our DFT code, r²SCAN single point with band energies, 5 runs (7 atoms): from 5 s (45 k-points, bands at 43 k-points) to 15 s (45 k-points, bands at 57 k-points) on 4 vCPUs, summing to 53 s.", "Our DFT code, HSE06 single point with band energies (7 atoms, 45 k-points, bands at 7 k-points): 72 s on 16 vCPUs (Intel Xeon).", "Our DFT code, r²SCAN DFPT Γ-point phonons, permittivity and Born charges with their ground state (7 atoms, 72 k-points, 6×6×6 k-mesh for the density and further k-points of its own for the field's response): 3.3 min on 4 vCPUs (Intel Xeon Platinum 8375C).", "pydefect, finite-size charge corrections, 54 runs: 1 to 5 s each on 4 vCPUs (AMD EPYC), summing to 2.4 min.", "Its runs, timed or not, include those on the perfect crystal, and the semilocal search for the defect's structures."]}}